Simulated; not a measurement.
{"formula": "Cu7PS6", "space_group": "P2_13", "property": "elastic stiffness", "method": {"name": "r²SCAN, from the stresses under small strains with the atoms relaxed, at 0 K", "program": "dft", "known_error": "In our tests of r²SCAN on semiconductors and insulators without moments, the bulk modulus was typically 6% from the measured one (167 crystals), and the shear modulus 4%, mostly too high (57)."}, "notes": ["The remaining notes are on the crystal's structure and ground state.", "r²SCAN puts Cu's and Ag's filled d levels too high, so such a compound's gap is typically 0.6 to 1.1 eV too narrow, and can close."], "caution": "Some of these results are doubtful; see the notes after them.", "values": {"bulk_modulus_GPa": null, "shear_modulus_GPa": null, "young_modulus_GPa": null, "poisson_ratio": null, "elastically_stable": null, "elastic_constants_GPa": null, "density_g_per_cm3": 4.99}, "structure": {"cell": {"a": 9.614}, "sites": [["Cu", "4a", 0.1095, 0.1095, 0.1095], ["Cu", "12b", 0.0133, 0.3446, 0.3238], ["Cu", "12b", 0.0251, 0.7663, 0.7464], ["P", "4a", 0.4948, 0.4948, 0.4948], ["S", "4a", 0.2402, 0.2402, 0.2402], ["S", "4a", 0.6192, 0.6192, 0.6192], ["S", "4a", 0.9811, 0.9811, 0.9811], ["S", "12b", 0.1198, 0.6377, 0.1175]], "relaxed_in": "r²SCAN", "starting_structure": "a calculated one from the Materials Project"}, "measured": ["The measured isotropic Poisson's ratio is 0.33, at 300 K, from the speeds of sound, on a polycrystal (Shen et al., Advanced Science, 2024)."], "ground_state": {"method": "r²SCAN", "program": "dft", "energy_above_hull_meV_per_atom": 46, "magnetic_order": "none"}, "notes_on_the_results": {"notes": ["A strain of about 1% moves atoms by up to 0.77 Å, too far for the stresses to be taken as linear in it, so there are no reliable elastic constants. The crystal is very soft along that motion, or unstable. Atoms of the site Cu3, counting that element's sites in the structure's order, move furthest, one of them roughly along [110], under the strain ε₂ = −1%, ε₅ = +1.5%.", "A linear fit to the stresses all the same gives, in GPa, C₁₁ = 94.7, C₁₂ = 82.8, C₄₄ = 34.4 (atoms relaxed under strains of about 1%). Hill's mean of those gives a bulk modulus of 86.8 GPa and a shear modulus of 17.4 GPa. These numbers may be far off, and don't count as results."]}, "run_times": {"this_property": ["r²SCAN relaxation in a fixed cell for the elastic constants, 2 runs (56 atoms, 3×3×3 k-mesh): 2.3 min (7 steps) and 4.8 min (15 steps) on 16 vCPUs (AMD EPYC)."]}}